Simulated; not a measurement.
{"formula": "La3YIn12", "space_group": "P4/mmm", "property": "plasma frequency and Fermi velocity", "method": {"name": "r²SCAN", "program": "The DFT code and BoltzTraP2 26.3.1", "known_error": "In our tests on 28 metals, its plasma frequencies missed the measured ones by 13% in the median and were mostly too high, most of all in the magnets Fe and FeSn, at 1.7 and 2.6 times the measured."}, "notes": ["BoltzTraP2 interpolated the bands from 6027 irreducible k-points. The sums over the Fermi surface are at 300 K, without spin–orbit coupling. The plasma frequency is Drude's, unscreened. All electrons are taken to have one mean free path λ, which isn't calculated. Correlations that make electrons heavier are left out."], "structure": {"cell": {"a": 4.738, "c": 18.887}, "sites": [["La", "1a", 0, 0, 0], ["La", "2g", 0, 0, 0.2548], ["Y", "1b", 0, 0, 0.5], ["In", "1c", 0.5, 0.5, 0], ["In", "1d", 0.5, 0.5, 0.5], ["In", "2h", 0.5, 0.5, 0.2515], ["In", "4i", 0, 0.5, 0.1271], ["In", "4i", 0, 0.5, 0.3806]], "relaxed_in": "r²SCAN", "starting_structure": "a calculated one from the Alexandria database"}, "values": {"plasma_frequency_eV": 5.34, "rms_fermi_velocity_1e5_m_per_s": 7.38, "resistivity_times_mean_free_path_1e-16_ohm_m2": 13.9, "lowest_plasma_frequency_eV": 5.34, "highest_plasma_frequency_eV": 5.36, "resistivity_times_mean_free_path_along_best_axis_1e-16_ohm_m2": 13.9, "resistivity_times_mean_free_path_along_worst_axis_1e-16_ohm_m2": 13.9}, "ground_state": {"method": "r²SCAN", "program": "dft", "energy_above_hull_meV_per_atom": 8, "magnetic_order": "none"}, "notes_on_the_results": {"notes": ["The plasma frequency is 5.34 eV in the ab plane and 5.36 along c, with a root mean square of 5.34. On their own k-mesh, these sums have 0.53 states per eV and atom at the Fermi level."]}, "run_times": {"this_property": ["r²SCAN single point with band energies, 17 runs (16 atoms, 144 k-points): from 13 s (bands at 30 k-points) to 2.4 min (bands at 1,506 k-points) on 16 vCPUs (AMD EPYC), summing to 21 min.", "BoltzTraP2, band interpolation and Boltzmann transport, 6 runs (16 atoms, 9 bands): from 4 s (30 irreducible k-points) to 35 s (2,240 irreducible k-points) on 4 vCPUs (Intel Xeon), summing to 70 s.", "BoltzTraP2, band interpolation and Boltzmann transport (16 atoms, 9 bands, 6,027 irreducible k-points): 3.1 min on 32 vCPUs (AMD EPYC).", "Together these used 7.4 vCPU-hours."]}}